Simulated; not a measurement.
{"formula": "La8GeSe4S3", "space_group": "R-3m", "property": "Bader charges", "method": {"name": "r²SCAN+rVV10, with Bader's analysis of the density", "program": "our DFT code", "known_error": "In our tests on over 100 crystals, our DFT code's and VASP's mean charges of an element differed by 0.01 e in the median, and by about 0.3 e at most, in perchlorates, where our DFT code's match a calculation with all the electrons."}, "notes": ["A Bader charge is not an oxidation state: in a salt it's usually smaller, and in an alloy it also counts how the atoms share the space.", "Our own script averages the atoms' charges, and gives any maximum of the density on a bond between two like atoms of a non-metal or metalloid to those atoms.", "Electrons between the atoms, as in an electride, count as an atom's unless the density has a maximum there."], "values": {"mean_charges_e": {"La": 1.57, "Ge": -1.94, "Se": -1.46, "S": -1.59}, "mean_basin_volumes_Å3": {"La": 23.2, "Ge": 34.3, "Se": 33.1, "S": 28.7}}, "structure": {"cell": {"a": 8.488, "c": 21.102}, "sites": [["La", "6c", 0, 0, 0.2559], ["La", "18h", 0.1655, 0.8345, 0.5879], ["Ge", "3a", 0, 0, 0], ["Se", "3b", 0, 0, 0.5], ["Se", "9d", 0.5, 0, 0.5], ["S", "9e", 0.5, 0, 0]], "relaxed_in": "r²SCAN+rVV10", "starting_structure": "a calculated one from the Alexandria database"}, "ground_state": {"method": "r²SCAN+rVV10", "program": "our DFT code", "energy_above_hull_meV_per_atom": 9, "magnetic_order": "none"}, "run_times": {"this_property": ["Our DFT code, r²SCAN+rVV10 single point with Bader charges (16 atoms, 8×8×8 k-mesh): 47 s on 16 vCPUs (Intel Xeon)."]}}